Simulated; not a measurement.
{"formula": "NiTa8C4S8", "space_group": "R-3m", "property": "magnetic moments under pressure", "method": {"name": "r²SCAN, from cells of slightly less and more volume with the shape and atoms relaxed, at 0 K", "program": "dft", "known_error": "In our tests of r²SCAN on three strongly magnetic metals, the net moment's fall with pressure was within 12% of the measured one in two of them, but three times too small in YFe₂, and in 29 crystals whose d ln m/d ln V was 1 or more, another meta-GGA found no magnetic order in half, and typically differed by a factor of two in the rest."}, "notes": ["The values leave out spin–orbit coupling.", "The remaining notes are on the crystal's structure and ground state.", "r²SCAN can give a metal moments that are too large, or that the real one lacks, and can choose the wrong order."], "structure": {"cell": {"a": 6.609, "c": 25.504}, "sites": [["Ni", "3a", 0, 0, 0], ["Ta", "6c", 0, 0, 0.1221], ["Ta", "18h", 0.1632, 0.8368, 0.2119], ["C", "3b", 0, 0, 0.5], ["C", "9d", 0.5, 0, 0.5], ["S", "6c", 0, 0, 0.2757], ["S", "18h", 0.1664, 0.8336, 0.6087]], "relaxed_in": "r²SCAN", "starting_structure": "a calculated one from the Materials Project"}, "values": {"log_moment_slope_with_log_volume": 0.19, "hydrostatic_bulk_modulus_GPa": 102}, "ground_state": {"method": "r²SCAN", "program": "dft", "energy_above_hull_meV_per_atom": 18, "magnetic_order": "ferromagnetic"}, "notes_on_the_results": {"notes": ["With 2% less and more volume (steps of 0.02 in ln V), and the shape and atoms relaxed, in the same magnetic order, the pressure changes by +2.20 and −1.89 GPa, which is a bulk modulus of 102 GPa. Each 1% of volume changes a by 0.19% and c by 0.62%.", "The integral of the spin density's size, which is 0.09 μB per atom, changes by −0.46% when squeezed and by +0.29% when stretched, so d ln m/d ln V is 0.19. The net moment changes by −0.009 and +0.010 μB per formula unit."]}, "run_times": {"this_property": ["r²SCAN relaxation in a fixed cell, 5 runs (21 atoms, 320 k-points, spin-polarised): from 29 s (3 steps) to 86 s (5 steps) on 16 vCPUs, summing to 5.8 min."]}}